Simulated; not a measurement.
{"formula": "Li2FeCl4", "space_group": "Imma", "property": "relaxed structure and formation energy", "method": {"name": "r²SCAN+U (U = 2.5 eV on Fe)", "program": "dft", "known_error": "On oxides and halides with a U in our tests, it missed measured formation enthalpies by 0.03 eV per atom and volumes by 1% on average. Its competing phases and elements may have used any of our builds. Put on one zero, their energies agreed within 0.13 meV per atom in nine of ten, but about one magnetic run in fifty ended in another state."}, "notes": ["A learned potential took the relaxation's first steps, and DFT finished it. No distortion of lower symmetry was looked for, except any that an order of spins or orbitals brings, so the crystal may be unstable against one.", "The hull is built from a list of measured and predicted phases of these elements, in the same method. Most of those were relaxed by a learned potential and then loosely by DFT, which in a few left the potential's cell as it was.", "The energies of the metals with a U, and of O₂, F₂ and Cl₂, each have a shift that is fitted to measured formation enthalpies.", "A label such as Li1 counts that element's sites, in the structure's order.", "The formation energy is relative to bcc Li, Fe's fitted energy and Cl₂'s fitted energy.", "The relaxed crystal is itself among the listed phases, one from the Materials Project.", "Its gap is called direct or indirect in the zone of the magnetic cell, which is twice as large as the crystal's primitive cell and folds its bands.", "In our tests on five chlorides and bromides, the gap in r²SCAN with a U was up to 1.5 eV too narrow.", "r²SCAN+U can choose the wrong magnetic order, or give one to a crystal that really has none."], "caution": "Some of these results are doubtful; see the notes after them.", "structure": {"cell": {"a": 7.353, "b": 7.448, "c": 10.241}, "sites": [["Li", "4c", 0.25, 0.25, 0.25], ["Li", "4e", 0, 0.25, 0.6358], ["Fe", "4a", 0, 0, 0], ["Cl", "8h", 0, 0.0142, 0.2373], ["Cl", "8i", 0.2346, 0.25, 0.0004]], "relaxed_in": "r²SCAN+U (U = 2.5 eV on Fe)", "before_relaxation": {"source": "a calculated one from the Materials Project", "space_group": "Imma", "cell": {"a": 7.384, "b": 7.43, "c": 10.317}, "sites": [["Li", "4c", 0.25, 0.25, 0.25], ["Li", "4e", 0, 0.25, 0.6304], ["Fe", "4a", 0, 0, 0], ["Cl", "8h", 0, 0.0114, 0.2353], ["Cl", "8i", 0.2303, 0.25, 0.0028]]}}, "values": {"formation_energy_eV_per_atom": -1.703, "energy_above_hull_meV_per_atom": 0, "band_gap_eV": 3.39, "gap_is_direct": false, "least_direct_gap_eV": 3.41, "density_g_per_cm3": 2.5, "volume_Å3_per_atom": 20.03, "magnetic_order": "antiferromagnetic", "kind_of_order_is_decided_in_this_method": true, "net_moment_μB_per_formula_unit": 0.0, "dimensions_of_bonding": 3, "is_polar": false, "nearest_neighbours_Å": {"Li–Cl": 2.36, "Fe–Cl": 2.43}, "neighbours": {"Li1": "6 Cl (4 at 2.55 and 2 at 2.56 Å) [LiCl₆ octahedron, angles 85 to 95°]", "Li2": "4 Cl (2 at 2.36 and 2 at 2.40 Å) [LiCl₄ tetrahedron]", "Fe": "6 Cl (2 at 2.43 and 4 at 2.54 Å) [FeCl₆ octahedron, angles 86 to 94°]", "Cl1": "3 Li (1 at 2.36 and 2 at 2.55 Å) and 1 Fe at 2.43 Å", "Cl2": "2 Li at 2.40 and 2.56 Å and 2 Fe at 2.54 Å"}, "shortest_distances_of_other_pairs_Å": {"Li–Fe": 3.66, "Li–Li": 3.68, "Fe–Fe": 3.72}, "lowest_mixture_of_other_formulas": [{"formula": "Li6FeCl8", "space_group": "Fm-3m", "share_of_atoms": 0.714, "formation_energy_eV_per_atom": -1.89, "structure_is_from": "the Materials Project"}, {"formula": "FeCl2", "space_group": "C2/m", "share_of_atoms": 0.286, "formation_energy_eV_per_atom": -1.209, "structure_is_from": "the Materials Project"}], "energy_above_that_mixture_meV_per_atom": -7}, "notes_on_the_results": {"notes": ["Through its 6 Cl, Li1 shares edges with 2 Li and 4 Fe, and corners with 6 Li (Li–Cl–Li 123°). Through its 4 Cl, Li2 shares corners with 6 Li (Li–Cl–Li 123°) and 6 Fe. Through its 6 Cl, Fe shares edges with 4 Li and 2 Fe, and corners with 6 Li.", "Another structure of this formula, one built by analogy in space group Cmmm, lies 6 meV per atom above the crystal.", "Occupations of the d shells' natural orbitals, out of 1 for each spin, with U = 2.5 eV on Fe: Fe, majority 1.00 × 5 and minority 0.99, 0.14, 0.08, 0.03 × 2.", "The electrons with a U may settle in several states, and this is the lowest that a search found in this cell."]}, "run_times": {"relaxation_and_ground_state": ["The learned potential PET-OMat, first guess at the structure, which DFT may not use (14 atoms): 9 s on 4 vCPUs (AMD EPYC).", "r²SCAN+U single point, 13 runs: from 12 s (14 atoms, 45 k-points, light settings) to 43 s (28 atoms, 24 k-points, spin-polarised, light settings) on 4 vCPUs (Intel Xeon), summing to 5.7 min.", "r²SCAN+U single point, 8 runs (spin-polarised): from 10 s (28 atoms, 24 k-points, light settings) to 26 s (56 atoms, 12 k-points, light settings) on 16 vCPUs (Intel Xeon), summing to 2.3 min.", "r²SCAN+U search for the lowest filling of the orbitals, 2 runs (spin-polarised, light settings): 52 s (28 atoms, 4 k-points) and 2.5 min (14 atoms, 2×2×2 k-mesh) on 4 vCPUs (Intel Xeon).", "r²SCAN+U relaxation (14 atoms, 48 k-points, spin-polarised, 6 steps): 16 s on 16 vCPUs (Intel Xeon).", "r²SCAN+U single point with band energies, 2 runs (28 atoms, 72 k-points, spin-polarised): 26 s (bands at 26 k-points) and 39 s (bands at 44 k-points) on 16 vCPUs (Intel Xeon).", "Together these used 96 vCPU-minutes."]}}